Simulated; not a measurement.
{"formula": "MgZr4In", "space_group": "Cmmm", "property": "optical response and colour of a metal", "method": {"name": "r²SCAN", "program": "dft", "known_error": "In our tests on 21 metals, its reflectance near 633 nm missed the measured one by 4 percentage points in the median, but by 19 to 28 in copper, TiN and AuAl₂, and in an earlier test by 38 in VN."}, "notes": ["The spectrum is that of independent particles, without local fields or spin–orbit coupling. The free electrons' damping isn't calculated, but taken as 0.1 eV. The transitions between bands are smeared by 0.1 eV, and their lifetimes, which would smooth peaks and dips, are left out.", "A reflectance is a flat surface's at normal incidence, and the colour is that of its mirror reflection in daylight. They and ε are means over polarisations. The film is free-standing and has that mean ε, and the sunlight is AM1.5G. The sphere is far smaller than the wavelength, and a value for a range is a mean over photon energy. The dip is the lowest clear local minimum from 390 to 750 nm, and its place is only rough.", "The lowest plasmon is taken as the first energy at which ε₁ rises through zero with an ε₂ under 2, or under 5 if that zero is sharp. The strongest peak of energy loss can lie far higher. Over 8 eV ε₁ often grazes zero, so the plasmon can be many eV wide, and another zero could have counted. Its energy hasn't been tested against measurement."], "structure": {"cell": {"a": 4.392, "b": 14.214, "c": 4.354}, "sites": [["Mg", "2a", 0, 0, 0], ["Zr", "4i", 0, 0.3315, 0], ["Zr", "4j", 0, 0.1694, 0.5], ["In", "2c", 0.5, 0, 0.5]], "relaxed_in": "r²SCAN", "starting_structure": "a calculated one from the Alexandria database"}, "values": {"unscreened_plasma_energy_of_free_electrons_eV": 3.4, "least_unscreened_plasma_energy_over_polarisations_eV": 2.58, "polarisation_of_plasmon_and_onset": "along a", "lowest_plasmon_eV": 14.22, "interband_onset_eV": null, "reflectance_percent": {"450 nm": 53, "550 nm": 55, "633 nm": 55, "650 nm": 56}, "permittivity_at_633_nm": {"ε1": -0.3, "ε2": 22}, "dip_in_reflectance": {"wavelength_nm": 400, "reflectance_percent": 48}, "interband_ε2": {"0.5 eV": 69, "0.75 eV": 38, "1 eV": 32, "1.25 eV": 32, "1.5 eV": 30, "2 eV": 22, "3 eV": 14, "5 eV": 8.4}, "plasmonic_quality_−ε1/ε2_at_633_nm": 0.01, "colour_CIELAB": {"L*": 79, "a*": -2, "b*": 2, "C*": 3}, "sunlight_absorbed_by_an_opaque_piece_percent": 41, "daylight_through_a_10_nm_film_percent": 21, "width_of_hyperbolic_range_eV": 0.0, "absorption_of_a_small_sphere_in_water_um2_per_um3": {"400 to 700 nm": 15, "700 to 1350 nm": 4.7}, "mean_interband_ε2_from_800_to_2500_nm": 37}, "ground_state": {"method": "r²SCAN", "program": "dft", "energy_above_hull_meV_per_atom": 32, "magnetic_order": "none"}, "notes_on_the_results": {"notes": ["The free electrons' plasma energy is 3.40 eV (3.8 along a, 2.6 along b and 3.7 along c). The plasmon is given for light polarised along a, where the crystal conducts best. That polarisation's ε₁ first rises through zero at 1.80 eV, but with an ε₂ of 22 that is too damped to count as a plasmon. The lowest zero that is sharp, or has little loss, is the plasmon at 14.22 eV.", "For light polarised along a, the ε₂ of the transitions between bands is already over 1 at 0.3 eV, the lowest energy that is looked at, so no onset is given. A clear window, in which it stays under 1 just above the plasmon, is looked for only where the plasmon lies under 5 eV.", "At 633 nm, by axis, ε is 0.55 + 21i along a, −2.1 + 24i along b and 0.69 + 21i along c. Depending on the polarisation, it reflects 54% along a, 58% along b and 54% along c, a contrast of 4 points.", "The absorption of a small sphere of it in water has no strong, clear peak between 0.5 and 5 eV, but rises to 60 μm² per μm³ by 5 eV. The sphere's plasmon needs ε₁ near −3.5 and a small ε₂.", "From 1.80 eV to 2.49 eV, ε₁ is negative for one polarisation and positive for another, and that is the widest of several such stretches. But to count as hyperbolic it has to be larger in size than ε₂ in both, and no such range is 0.05 eV wide. Within that stretch it comes nearest at 2.32 eV, where ε is 1.2 + 20i along a, −7.5 + 21i along b and 1.7 + 20i along c."]}, "run_times": {"this_property": ["r²SCAN single point with independent-particle optics (6 atoms, 400 k-points, 100-point k-mesh for the optics, 96 bands, k·p interpolation between the k-points): 70 s on 4 vCPUs (AMD EPYC)."]}}